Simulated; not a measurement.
{"formula": "YCuOS", "space_group": "Pmmn", "property": "electric field gradients and quadrupole couplings", "method": {"name": "r²SCAN", "program": "dft", "known_error": "In our tests on 74 crystals, 83 quadrupole couplings of various elements lay typically 10% from the measured ones, and within 25% four times in five, though small ones can be far off."}, "notes": ["The gradients are for atoms at rest. Vzz is the tensor's principal value of largest size. A coupling is the size of eQVzz/h, for the isotope's tabulated quadrupole moment Q (Stone, IAEA, INDC(NDS)-0833, 2021).", "The remaining notes are on the crystal's structure and ground state.", "r²SCAN puts Cu's and Ag's filled d levels too high, so such a compound's gap is typically 0.6 to 1.1 eV too narrow, and can close."], "caution": "Some of these results are doubtful; see the notes after them.", "values": {"sites": {"Y": {"Vzz_1e21_V_per_m2": 4.26, "asymmetry": 0.51}, "Cu": {"Vzz_1e21_V_per_m2": 1.25, "asymmetry": 0.96, "Vzz_axis": "along a", "isotope": "63Cu", "quadrupole_coupling_size_MHz": 6.63, "highest_NQR_line_MHz": 3.79}, "O": {"Vzz_1e21_V_per_m2": -0.92, "asymmetry": 0.45, "isotope": "17O", "quadrupole_coupling_size_MHz": 0.57, "highest_NQR_line_MHz": 0.165}, "S": {"Vzz_1e21_V_per_m2": 1.15, "asymmetry": 0.42, "isotope": "33S", "quadrupole_coupling_size_MHz": 1.93, "highest_NQR_line_MHz": 0.991}}}, "structure": {"origin_choice": 2, "cell": {"a": 3.808, "b": 4.079, "c": 8.82}, "sites": [["Y", "2a", 0.25, 0.25, 0.1214], ["Cu", "2a", 0.25, 0.25, 0.5133], ["O", "2b", 0.25, 0.75, 0.0264], ["S", "2b", 0.25, 0.75, 0.6502]], "relaxed_in": "r²SCAN", "starting_structure": "a calculated one from the Alexandria database"}, "ground_state": {"method": "r²SCAN", "program": "dft", "energy_above_hull_meV_per_atom": 71, "magnetic_order": "none"}, "notes_on_the_results": {"notes": ["By Löwdin's projections, Cu's d orbitals hold 9.84 electrons, and dxy + dx²−y² − (dxz + dyz)/2 − dz² is +0.01, with z along the axis of Vzz. These counts move charge from anions to cations, so they compare only between sites with like neighbours, and to about 0.03 electron. A positive imbalance makes Vzz more positive, but uneven p orbitals, which aren't counted, often outweigh it.", "Where the asymmetry is near 1, Vzz's sign and axis say little.", "The remaining notes are on the crystal's structure and ground state.", "Another structure of this formula, one built by analogy with a form of LaCuOS, in space group P4/nmm, lies 35 meV per atom below the crystal."]}, "run_times": {"this_property": ["r²SCAN single point with electric field gradients (8 atoms, 252 k-points): 11 s on 4 vCPUs (AMD EPYC).", "r²SCAN single point (8 atoms, 252 k-points): 12 s on 4 vCPUs (AMD EPYC).", "Together these used 92 vCPU-seconds."]}}